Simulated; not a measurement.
{"formula": "Tl5Ca3Cl12", "space_group": "P-62m", "property": "orbital make-up of the electronic states", "method": {"name": "r²SCAN+rVV10, with Löwdin's projections of the states", "program": "our DFT code", "known_error": "In our tests on 61 crystals, our DFT code and VASP agreed within 0.05 eV on a centre and 1 point on a share nine times in ten, but another choice of orbitals often changes a share by 10 to 60% of itself, and typically moves a centre by 0.1 eV, or by 0.3 for an early metal's d and 0.7 for a metal's p."}, "notes": ["Our DFT code projects the states on free atoms' orbitals, made orthogonal by Löwdin's method, and our own script averages over energy, so counts and shares are approximate.", "A shell's centre is the mean energy of the middle 80% of its filled states, over all its element's atoms, and its marks are the means around their 10% and 90% points. Its count includes its share of the bonds, so a formally empty shell has one too.", "Energies are from the Fermi level, and states are counted down to −17 eV. A shell may have gaps between its marks, so its centre is a mean and needn't be a level. Weight in a distant band can pull a mark far out, and the centre too.", "Densities of states are of both spins, and are converged to about 5%, except beside narrow peaks and in dips. Those at the Fermi level are averaged over about 0.1 eV, so beside a steep edge they take in its tail.", "The rest of the states lies in shells that aren't named, such as most elements' outer s, or in no orbital, as between the atoms. Most metals' empty p shells aren't projected on, so their neighbours' counts and shares take in part of that weight.", "The empty d shell of Ca is projected on for the shares, and not for the counts.", "The d shell of Ca is wide enough to take in part of the neighbours' states, so its weight at the Fermi level can be too high.", "These states are calculated without spin–orbit coupling, which would split Tl 6p."], "caution": "The crystal's structure or ground state is in some doubt; see the notes after the results.", "structure": {"cell": {"a": 12.568, "c": 4.122}, "sites": [["Tl", "2c", "1/3", "2/3", 0], ["Tl", "3f", 0.2871, 0, 0], ["Ca", "3g", 0.6716, 0, 0.5], ["Cl", "3f", 0.5315, 0, 0], ["Cl", "3f", 0.8172, 0, 0], ["Cl", "6k", 0.1998, 0.451, 0.5]], "relaxed_in": "r²SCAN+rVV10", "starting_structure": "a calculated one from the Alexandria database"}, "values": {"filled_shells": {"Tl 6s": {"electrons_per_atom": 1.9, "centre_eV": -3.12, "lower_mark_eV": -4.9, "upper_mark_eV": -0.2}, "Tl 6p": {"electrons_per_atom": 0.8, "centre_eV": null, "lower_mark_eV": null, "upper_mark_eV": -1.6}, "Cl 3p": {"electrons_per_atom": 5.6, "centre_eV": -2.04, "lower_mark_eV": -3.3, "upper_mark_eV": -1.1}}, "states_at_the_fermi_level_per_eV_per_atom": 0.26, "mean_states_per_eV_per_atom_in_ranges_from_the_fermi_level": {"−1.5 to 0 eV": 0.64, "−0.3 to 0 eV": 0.52, "0 to 0.3 eV": 0.17, "0 to 1.5 eV": 0.033}, "shares_at_the_fermi_level_percent": {"Cl 3p": 54, "Tl 6s": 41, "Tl 6p": 2, "Ca 3d": 2, "the rest": 1}, "states_at_the_fermi_level_per_eV_per_atom_of_its_element": {"Tl 6s": 0.43, "Tl 6p": 0.018, "Ca 3d": 0.028, "Cl 3p": 0.24}}, "ground_state": {"method": "r²SCAN+rVV10", "program": "our DFT code", "energy_above_hull_meV_per_atom": 42, "magnetic_order": "none"}, "notes_on_the_results": {"notes": ["Part of Tl 6p lies far down, among the s bands, which pull its lower mark down to −14.4 eV, and can pull its centre too, which comes out at −5.16 eV, so neither is given as a value.", "Within 1.5 eV of the Fermi level the density of states, per eV and atom and averaged over about 0.1 eV, is highest (1.93) at −1.40 eV. Within 1.5 eV of the Fermi level it is lowest (0.000) at the upper end of that range.", "The remaining notes are on the crystal's structure and ground state.", "In our runs, under 1% of the halogen-rich crystals that began from a measured structure were metals without moments. So the real crystal may distort, split its valences or take moments, and have a gap, though HSE06 seldom opened one in such a metal's own structure."]}, "run_times": {"this_property": ["Our DFT code, r²SCAN+rVV10 single point with density of states, 2 runs (20 atoms, 144 k-points, 576-point k-mesh for the density of states): 97 s to 7.0 min each on 16 vCPUs (Intel Xeon).", "Of these, the runs added for the analysis of the shells (methods run: r²SCAN+rVV10) used 26 vCPU-minutes.", "Of these, the runs added for the analysis of the Fermi level (methods run: r²SCAN+rVV10) used 1.9 vCPU-hours.", "A calculation may also rest on runs that weren't added for it."]}}